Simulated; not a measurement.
{"formula": "Sc2FeZn3", "space_group": "R-3m", "property": "optical response and colour of a metal", "method": {"name": "r²SCAN", "program": "dft", "known_error": "In our tests on 21 metals, its reflectance near 633 nm missed the measured one by 4 percentage points in the median, but by 19 to 28 in copper, TiN and AuAl₂, and in an earlier test by 38 in VN."}, "notes": ["The spectrum is that of independent particles, without local fields or spin–orbit coupling. The free electrons' damping isn't calculated, but taken as 0.1 eV. The transitions between bands are smeared by 0.1 eV, and their lifetimes, which would smooth peaks and dips, are left out.", "A reflectance is a flat surface's at normal incidence, and the colour is that of its mirror reflection in daylight. They and ε are means over polarisations. The film is free-standing and has that mean ε, and the sunlight is AM1.5G. The sphere is far smaller than the wavelength, and a value for a range is a mean over photon energy.", "These are the figures of the magnetic order that is given, and can change much with that order. The plasma energy and colour can be far off if the moments are false.", "The lowest plasmon is taken as the first energy at which ε₁ rises through zero with an ε₂ under 2, or under 5 if that zero is sharp. The strongest peak of energy loss can lie far higher. Over 8 eV ε₁ often grazes zero, so the plasmon can be many eV wide, and another zero could have counted. Its energy hasn't been tested against measurement.", "The remaining notes are on the crystal's structure and ground state.", "r²SCAN puts the magnetic metals Cr, Fe and Co too low in energy beside many of their compounds, so one that has been made can seem unstable, most of all where that element is among its competing phases.", "r²SCAN can give a metal moments that are too large, or that the real one lacks, and can choose the wrong order."], "structure": {"cell": {"a": 5.152, "c": 12.692}, "sites": [["Sc", "6c", 0, 0, 0.3731], ["Fe", "3a", 0, 0, 0], ["Zn", "9d", 0.5, 0, 0.5]], "relaxed_in": "r²SCAN", "starting_structure": "a calculated one from the Alexandria database"}, "values": {"unscreened_plasma_energy_of_free_electrons_eV": 4.06, "least_unscreened_plasma_energy_over_polarisations_eV": 3.73, "polarisation_of_plasmon_and_onset": "across c", "lowest_plasmon_eV": 13.75, "interband_onset_eV": null, "reflectance_percent": {"450 nm": 46, "550 nm": 53, "633 nm": 57, "650 nm": 58}, "permittivity_at_633_nm": {"ε1": -5.3, "ε2": 16}, "interband_ε2": {"0.5 eV": 65, "0.75 eV": 41, "1 eV": 33, "1.25 eV": 24, "1.5 eV": 21, "2 eV": 15, "3 eV": 10, "5 eV": 7.2}, "plasmonic_quality_−ε1/ε2_at_633_nm": 0.34, "colour_CIELAB": {"L*": 78, "a*": 1, "b*": 7, "C*": 7}, "sunlight_absorbed_by_an_opaque_piece_percent": 41, "daylight_through_a_10_nm_film_percent": 32, "width_of_hyperbolic_range_eV": 0.0, "absorption_of_a_small_sphere_in_water_um2_per_um3": {"400 to 700 nm": 21, "700 to 1350 nm": 6.0}, "mean_interband_ε2_from_800_to_2500_nm": 34}, "ground_state": {"method": "r²SCAN", "program": "dft", "energy_above_hull_meV_per_atom": 66, "magnetic_order": "ferromagnetic"}, "notes_on_the_results": {"notes": ["The free electrons' plasma energy is 4.06 eV (4.2 across c and 3.7 along c). The plasmon is given for light polarised across c, where the crystal conducts best. That polarisation's ε₁ first rises through zero at 3.41 eV, but with an ε₂ of 8.8 that is too damped to count as a plasmon. The lowest zero that is sharp, or has little loss, is the plasmon at 13.75 eV.", "Up to 8 eV, the mean ε₂ of the transitions between bands has a local peak of 10 at 5.7 eV. For light polarised across c, the ε₂ of the transitions between bands is already over 1 at 0.3 eV, the lowest energy that is looked at, so no onset is given. A clear window, in which it stays under 1 just above the plasmon, is looked for only where the plasmon lies under 5 eV.", "At 633 nm, depending on the polarisation, it reflects 58% across c and 56% along c, a contrast of 2 points.", "The absorption of a small sphere of it in water has no strong, clear peak between 0.5 and 5 eV, but rises to 52 μm² per μm³ by 5 eV. The sphere's plasmon needs ε₁ near −3.5 and a small ε₂.", "From 4.07 eV to 4.41 eV, ε₁ is negative for one polarisation and positive for another, and that is the widest of several such stretches. But to count as hyperbolic it has to be larger in size than ε₂ in both, and no such range is 0.05 eV wide. Within that stretch it comes nearest at 4.14 eV, where ε is −0.77 + 7.2i across c and 0.58 + 5.6i along c."]}, "run_times": {"this_property": ["r²SCAN single point with independent-particle optics (6 atoms, 1,024 k-points, 84 bands, k·p interpolation between the k-points, spin-polarised): 1.9 min on 4 vCPUs (AMD EPYC)."]}}